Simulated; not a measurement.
{"formula": "LuNiGa", "space_group": "Pnma", "property": "orbital make-up of the electronic states", "method": {"name": "r²SCAN, with Löwdin's projections of the states", "program": "our DFT code", "known_error": "In our tests on 61 crystals, our DFT code and VASP agreed within 0.05 eV on a centre and 1 point on a share nine times in ten, but another choice of orbitals often changes a share by 10 to 60% of itself, and typically moves a centre by 0.1 eV, or by 0.3 for an early metal's d and 0.7 for a metal's p."}, "notes": ["Our DFT code projects the states on free atoms' orbitals, made orthogonal by Löwdin's method, and our own script averages over energy, so counts and shares are approximate.", "A shell's centre is the mean energy of the middle 80% of its filled states, over all its element's atoms, and its marks are the means around their 10% and 90% points. Its count includes its share of the bonds, so a formally empty shell has one too.", "Energies are from the Fermi level, and states are counted down to −12 eV, or −17 for Lu 5d, Ga 4s and Ga 4p. A shell may have gaps between its marks, so its centre is a mean and needn't be a level. Weight in a distant band can pull a mark far out, and the centre too.", "Densities of states are of both spins, and are converged to about 5%, except beside narrow peaks and in dips. Those at the Fermi level are averaged over about 0.1 eV, so beside a steep edge they take in its tail.", "The rest of the states lies in shells that aren't named, such as most elements' outer s, or in no orbital, as between the atoms. Most metals' empty p shells aren't projected on, so their neighbours' counts and shares take in part of that weight.", "The d shell of Lu is wide enough to take in part of the neighbours' states, so its weight in the filled states and at the Fermi level can be too high.", "r²SCAN puts Lu's filled 4f levels too high, so their centre is too shallow.", "These states are calculated without spin–orbit coupling, which would split Lu 4f."], "structure": {"cell": {"a": 6.665, "b": 4.203, "c": 7.189}, "sites": [["Lu", "4c", 0.0145, 0.25, 0.1974], ["Ni", "4c", 0.2902, 0.25, 0.9063], ["Ga", "4c", 0.1797, 0.25, 0.5785]], "relaxed_in": "r²SCAN", "starting_structure": "a calculated one from the Materials Project"}, "values": {"filled_shells": {"Lu 5d": {"electrons_per_atom": 2.2, "centre_eV": -2.68, "lower_mark_eV": -6.8, "upper_mark_eV": -0.4}, "Lu 4f": {"electrons_per_atom": 14.0, "centre_eV": -4.71, "lower_mark_eV": -4.8, "upper_mark_eV": -4.7}, "Ni 3d": {"electrons_per_atom": 8.8, "centre_eV": -1.92, "lower_mark_eV": -2.9, "upper_mark_eV": -1.1}, "Ga 4s": {"electrons_per_atom": 1.1, "centre_eV": -6.83, "lower_mark_eV": -8.6, "upper_mark_eV": -2.9}, "Ga 4p": {"electrons_per_atom": 2.5, "centre_eV": -2.65, "lower_mark_eV": -5.5, "upper_mark_eV": -0.4}}, "states_at_the_fermi_level_per_eV_per_atom": 0.55, "mean_states_per_eV_per_atom_in_ranges_from_the_fermi_level": {"−1.5 to 0 eV": 0.71, "−0.3 to 0 eV": 0.57, "0 to 0.3 eV": 0.58, "0 to 1.5 eV": 0.53}, "shares_at_the_fermi_level_percent": {"Lu 5d": 33, "Ga 4p": 31, "Ni 3d": 26, "Ga 4s": 2, "the rest": 8}, "states_at_the_fermi_level_per_eV_per_atom_of_its_element": {"Lu 5d": 0.54, "Lu 4f": 0.004, "Ni 3d": 0.42, "Ga 4s": 0.034, "Ga 4p": 0.51}}, "ground_state": {"method": "r²SCAN", "program": "our DFT code", "energy_above_hull_meV_per_atom": 0, "magnetic_order": "none"}, "notes_on_the_results": {"notes": ["Within 1.5 eV of the Fermi level the density of states, per eV and atom and averaged over about 0.1 eV, is highest (1.75) at the lower end of that range. Within 1.5 eV of the Fermi level it is lowest (0.34) at +0.90 eV."]}, "run_times": {"this_property": ["Our DFT code, r²SCAN single point with density of states (12 atoms, 270 k-points, 1,440-point k-mesh for the density of states): 46 s on 16 vCPUs (AMD EPYC)."]}}